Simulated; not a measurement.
{"formula": "Ba3LaS4", "space_group": "Cmmm", "property": "relaxed structure and formation energy", "method": {"name": "r²SCAN+rVV10", "program": "dft"}, "notes": ["A learned potential took the relaxation's first steps, and DFT finished it. No distortion of lower symmetry was looked for, except any that an order of spins or orbitals brings, so the crystal may be unstable against one.", "The hull is built from a list of measured and predicted phases of these elements, in the same method. Most of those were relaxed by a learned potential and then loosely by DFT, which in a few left the potential's cell as it was.", "The states at the Fermi level are averaged over about 0.1 eV.", "A label such as Ba1 counts that element's sites, in the structure's order.", "The formation energy is relative to bcc Ba, double hcp La and orthorhombic S₈."], "values": {"formation_energy_eV_per_atom": -2.42, "energy_above_hull_meV_per_atom": 33, "cohesive_energy_eV_per_atom": 5.32, "band_gap_eV": 0.0, "states_at_fermi_level_per_eV_per_atom": 0.26, "unenhanced_sommerfeld_coefficient_mJ_per_K2_per_mol_of_atoms": 0.62, "density_g_per_cm3": 4.66, "volume_Å3_per_atom": 30.27, "magnetic_order": "none", "dimensions_of_bonding": 3, "is_polar": false, "nearest_neighbours_Å": {"La–S": 2.97, "Ba–S": 3.12}, "neighbours": {"Ba1": "6 S (4 at 3.24 and 2 at 3.27 Å) [BaS₆ octahedron, angles 85 to 95°]", "Ba2": "6 S at 3.12 Å [BaS₆ octahedron, angles 85 to 95°]", "La": "6 S (2 at 2.97 and 4 at 3.00 Å) [LaS₆ octahedron, angles 86 to 94°]", "S1": "2 La at 3.00 Å and 4 Ba (2 at 3.12 and 2 at 3.24 Å)", "S2": "1 La at 2.97 Å and 5 Ba (4 at 3.12 and 1 at 3.27 Å)"}, "lowest_mixture_of_other_formulas": [{"formula": "BaS", "space_group": "Fm-3m", "share_of_atoms": 0.75, "formation_energy_eV_per_atom": -2.448, "structure_is_from": "the Materials Project"}, {"formula": "LaS", "space_group": "Fm-3m", "share_of_atoms": 0.25, "formation_energy_eV_per_atom": -2.466, "structure_is_from": "the Materials Project"}], "energy_above_that_mixture_meV_per_atom": 33}, "structure": {"cell": {"a": 8.86, "b": 12.466, "c": 4.385}, "sites": [["Ba", "2a", 0, 0, 0], ["Ba", "4f", 0.25, 0.25, 0.5], ["La", "2b", 0.5, 0, 0], ["S", "4h", 0.2686, 0, 0.5], ["S", "4i", 0, 0.2619, 0]], "relaxed_in": "r²SCAN+rVV10", "before_relaxation": {"source": "a calculated one from the Alexandria database", "space_group": "Cmmm", "cell": {"a": 8.93, "b": 12.565, "c": 4.424}, "sites": [["Ba", "2a", 0, 0, 0], ["Ba", "4f", 0.25, 0.25, 0.5], ["La", "2b", 0.5, 0, 0], ["S", "4h", 0.2707, 0, 0.5], ["S", "4i", 0, 0.2629, 0]]}}, "notes_on_the_results": {"notes": ["Through its 6 S, Ba1 shares edges with 10 Ba and 2 La, and corners with 6 La. Through its 6 S, Ba2 shares edges with 8 Ba and 4 La, and corners with 6 Ba (Ba–S–Ba 174 to 175°). Through its 6 S, La shares edges with 10 Ba and 2 La, and corners with 6 Ba.", "Another structure of this formula, one from Alexandria in space group P2/c, lies 3 meV per atom below the crystal, which counts as a tie, and has nearly the same volume.", "No lower state came from starting with parallel spins."], "on_the_method": {"known_error": "On compounds with a large volume per atom in our tests, it missed measured formation enthalpies by 0.06 eV per atom and volumes by 1.7% on average. Its competing phases and elements may have used any of our builds. Put on one zero, their energies agreed within 0.13 meV per atom in nine of ten, but about one magnetic run in fifty ended in another state."}}, "run_times": {"relaxation_and_ground_state": ["The learned potential PET-MAD, first guess at the structure, which DFT may not use (8 atoms): 14 s on 4 vCPUs (AMD EPYC).", "r²SCAN+rVV10 single point, 4 runs (8 atoms): from 8 s (45 k-points, spin-polarised) to 23 s (128 k-points, spin-polarised, light settings) on 4 vCPUs, summing to 51 s.", "r²SCAN+rVV10 single point (8 atoms, 384 k-points): 7 s on 16 vCPUs (Intel Xeon).", "r²SCAN+rVV10 relaxation (8 atoms, 144 k-points, 4 steps): 8 s on 16 vCPUs (AMD EPYC).", "r²SCAN+rVV10 single point with band energies (8 atoms, 225 k-points, bands at 166 k-points): 8 s on 16 vCPUs (Intel Xeon).", "Together these used 10 vCPU-minutes."]}}